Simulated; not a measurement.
{"formula": "La3InTe6", "space_group": "Cmc2_1", "property": "surface energy and band edges", "of": {"face": "(1 1 0)", "termination": "Te, with La at 0.38 Å, Te at 0.67 Å, Te at 1.39 Å, La at 1.60 Å, Te at 2.14 Å, In at 2.32 Å and LaTe at 3.44 Å beneath it as cut"}, "method": {"name": "r²SCAN+rVV10 on a slab, with HSE06 for the band edges that are marked so", "program": "dft", "known_error": "In our tests on ten faces, ionisation energies were on average 0.4 eV off in HSE06 and 0.8 in r²SCAN, and up to 1.1 and 1.7 too low (MgO), and seven faces' affinities 0.3 and 0.4 eV off on average, and up to 0.9 and 1.2; the surface energy is untested."}, "notes": ["The band edges are the crystal's own, and leave out the face's states in the gap.", "The cut breaks 8.0 La–Te (3.19 to 3.26 Å) bonds per nm², for the two new faces together.", "The slab is bare and stoichiometric. A learned potential (PET-OMat) chose its cut and starting positions, from which r²SCAN+rVV10 relaxed it, with its middle held. A reconstruction may have been missed.", "The remaining notes are on the crystal's structure and ground state.", "Without spin–orbit coupling, a narrow gap in r²SCAN+rVV10 of a compound of Sb, Te, Hg or Tl can be too wide as well as too narrow.", "With spin–orbit coupling a gap in r²SCAN+rVV10 is usually too narrow, so it needn't be nearer the real one than the gap without."], "caution": "The crystal's structure or ground state is in some doubt; see the notes after the results.", "structure": {"cell": {"a": 12.537, "b": 15.445, "c": 7.562}, "sites": [["La", "4a", 0, 0.0958, 0], ["La", "8b", 0.1821, 0.4036, 0.1065], ["In", "4a", 0, 0.2958, 0.6412], ["Te", "4a", 0, 0.2768, 0.2763], ["Te", "4a", 0, 0.4641, 0.7958], ["Te", "8b", 0.1628, 0.0369, 0.3014], ["Te", "8b", 0.1744, 0.2316, 0.8321]], "relaxed_in": "r²SCAN+rVV10", "starting_structure": "a calculated one from the Alexandria database", "slab": {"atoms": 60, "thickness_A": 29.2, "surface_cell": {"a": 7.56, "b": 9.95, "gamma": 90.0}}}, "values": {"surface_energy_J_per_m2": 0.51, "ionisation_energy_eV": 5.21, "electron_affinity_eV": 4.02, "ionisation_energy_hse06_eV": 5.38, "electron_affinity_hse06_eV": 3.85, "gap_at_face_eV": 0.74, "filled_surface_states_above_valence_top_eV": 0.46, "tensile_surface_stress_averaged_over_directions_N_per_m": 0.2, "outer_atoms_move_out_from_slab_middle_A": {"Te": 0.08}}, "ground_state": {"method": "r²SCAN+rVV10", "program": "dft", "energy_above_hull_meV_per_atom": 40, "magnetic_order": "none"}, "notes_on_the_results": {"notes": ["The values leave out spin–orbit coupling, which takes the crystal's gap from 1.20 to 1.04 eV, and can move both band edges.", "Another cut of this face gives 0.56 J/m².", "The remaining notes are on the crystal's structure and ground state.", "The ground state's band edges weren't searched for again with spin–orbit coupling, so its gap with that may be too wide."]}, "run_times": {"this_property": ["The learned potential PET-OMat, first guess at the structure, which DFT may not use (20 atoms): 10 s on 4 vCPUs (AMD EPYC).", "The learned potential PET-OMat, screening and relaxations of candidate slabs, 4 runs (at most 128 atoms): from 98 s (1 face) to 10 min (13 faces) on 16 vCPUs, summing to 16 min.", "r²SCAN+rVV10 relaxation in a fixed cell, 2 runs (40 atoms, 6 k-points, cell with vacuum): 2.5 min (5 steps) and 3.1 min (6 steps) on 4 vCPUs (Intel Xeon 6975P-C).", "r²SCAN+rVV10 relaxation in a fixed cell, 6 runs (cell with vacuum): from 29 s (40 atoms, 6 k-points, 5 steps) to 3.3 min (60 atoms, 9 k-points, 5 steps) on 16 vCPUs, summing to 9.0 min.", "r²SCAN+rVV10 single point, 8 runs: from 23 s (20 atoms, 3×3×3 k-mesh) to 3.0 min (40 atoms, 9 k-points, cell with vacuum) on 4 vCPUs (Intel Xeon), summing to 13 min.", "r²SCAN+rVV10 single point, 19 runs: from 12 s (40 atoms, 4 k-points, cell with vacuum) to 9.4 min (120 atoms, 4 k-points, cell with vacuum) on 16 vCPUs, summing to 48 min.", "r²SCAN+rVV10 single point, 3 runs (cell with vacuum): from 7.7 min (120 atoms, 15 k-points) to 25 min (200 atoms, 9 k-points) on 32 vCPUs (Intel Xeon), summing to 45 min.", "r²SCAN+rVV10 single point with band energies, 5 runs: from 24 s (20 atoms, 36 k-points, bands at 1 k-point) to 5.3 min (60 atoms, 9 k-points, bands at 14 k-points, cell with vacuum) on 16 vCPUs, summing to 13 min.", "r²SCAN+rVV10 single point with band energies (20 atoms, 3×3×3 k-mesh, bands at 1 k-point): 79 s on 4 vCPUs (Intel Xeon).", "HSE06 single point with band energies (20 atoms, 16 k-points, bands at 5 k-points): 45 s on 32 vCPUs (AMD EPYC).", "HSE06 single point, 4 runs (40 atoms, cell with vacuum): from 92 s (2 k-points) to 2.8 min (6 k-points) on 16 vCPUs, summing to 8.2 min.", "Together these used 51 vCPU-hours.", "These runs were for 7 cuts of its faces together."]}}